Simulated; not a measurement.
{"formula": "ZnInGaO4", "space_group": "R3m", "property": "dielectric response", "method": {"name": "r²SCAN perturbation theory, at 0 K", "program": "dft", "known_error": "In our tests against measurements, in r²SCAN, electronic permittivities of main-group and closed-shell compounds were typically 4% too high (65 crystals), and static ones under 20 were 4% off (85, mostly measured at room temperature)."}, "notes": ["The indices and the reflectance, at normal incidence, hold well below the gap and above the vibrations, and the polarisability is by Clausius and Mossotti's relation. A single permittivity is a mean over directions, and the single index and the reflectance follow from the mean electronic permittivity. The principal indices are listed lowest first, and the birefringence is their spread.", "Tensors have x along a and y in the plane of a and b, and a Born tensor is that of the atom at its site's listed position, with a row for each direction of the field. An element's sites are numbered in the structure's order.", "The listed frequencies are harmonic, at Γ and transverse, with each degenerate set given once. Stability away from Γ wasn't calculated.", "The static permittivity is for a cell that keeps its shape, so it leaves out any part from a piezoelectric strain.", "The remaining notes are on the crystal's structure and ground state.", "The gap of an oxide of Zn, Cd, In or tetravalent Sn in r²SCAN is often half the real one."], "values": {"static_permittivity": 10.6, "electronic_permittivity": 4.08, "ionic_permittivity": 6.51, "refractive_index": 2.02, "principal_refractive_indices": [2.013, 2.024, 2.024], "birefringence": 0.011, "reflectance_below_the_gap": 0.114, "electronic_polarisability_Å3_per_formula_unit": 9.86, "static_permittivity_tensor": [[9.41, 0, 0], [0, 9.41, 0], [0, 0, 13.0]], "electronic_permittivity_tensor": [[4.09, 0, 0], [0, 4.09, 0], [0, 0, 4.05]], "born_charges_e": [{"site": "Zn", "mean": 2.17, "tensor": [[2.03, 0, 0], [0, 2.03, 0], [0, 0, 2.45]]}, {"site": "In", "mean": 3.22, "tensor": [[3.47, 0, 0], [0, 3.47, 0], [0, 0, 2.7]]}, {"site": "Ga", "mean": 3.06, "tensor": [[2.85, 0, 0], [0, 2.85, 0], [0, 0, 3.47]]}, {"site": "O1", "mean": -2.13, "tensor": [[-2.29, 0, 0], [0, -2.29, 0], [0, 0, -1.8]]}, {"site": "O2", "mean": -2.08, "tensor": [[-2.01, 0, 0], [0, -2.01, 0], [0, 0, -2.2]]}, {"site": "O3", "mean": -2.13, "tensor": [[-2.0, 0, 0], [0, -2.0, 0], [0, 0, -2.41]]}, {"site": "O4", "mean": -2.12, "tensor": [[-2.06, 0, 0], [0, -2.06, 0], [0, 0, -2.23]]}], "infrared_active_frequencies_cm-1": [90, 138, 192, 225, 339, 350, 375, 423, 505, 558, 595, 648], "permittivity_that_each_adds": [0.02, 0.01, 0.96, 0.13, 1.6, 1.16, 1.3, 0.72, 0.25, 0.33, 0.03, 0.01], "other_optical_frequencies_cm-1": [], "highest_polar_longitudinal_frequency_cm-1": 664}, "measured": ["Measured on InGaZnO4 (phase not stated): electronic permittivity 3.6."], "structure": {"cell": {"a": 3.311, "c": 25.763}, "sites": [["Zn", "3a", 0, 0, 0], ["In", "3a", 0, 0, 0.2157], ["Ga", "3a", 0, 0, 0.4316], ["O", "3a", 0, 0, 0.0978], ["O", "3a", 0, 0, 0.3553], ["O", "3a", 0, 0, 0.5074], ["O", "3a", 0, 0, 0.9235]], "relaxed_in": "r²SCAN", "starting_structure": "a calculated one from the Materials Project"}, "ground_state": {"method": "r²SCAN", "program": "dft", "energy_above_hull_meV_per_atom": 22, "magnetic_order": "none"}, "notes_on_the_results": {"notes": ["Of the 6.51 that the ions add to the mean permittivity, 1.60 comes from the vibration at 339 cm⁻¹ (kinetic energy 55% O and 45% Ga), 1.30 from that at 375 cm⁻¹ (90% O) and 1.16 from that at 350 cm⁻¹ (91% O). The lowest vibration that adds 0.1 or more is at 192 cm⁻¹ (35% O, 34% In and 27% Ga), and adds 0.96. The polar vibrations' mean frequency, weighted by what each adds and taken over inverse squares, is 310 cm⁻¹. That leaves out those under 192 cm⁻¹, which together add only 0.04.", "The lowest optical vibration's kinetic energy is 43% In, 37% Zn and 13% O, and the highest one's 95% O."]}, "run_times": {"this_property": ["r²SCAN DFPT Γ-point phonons, permittivity and Born charges with their ground state (7 atoms, 256 k-points, 256-point k-mesh for the field's response in a reduced basis): 5.9 min on 16 vCPUs (Intel Xeon)."]}}